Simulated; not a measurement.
{"formula": "SrAlSb2", "space_group": "C2/c", "property": "effective masses", "method": {"name": "r²SCAN+rVV10 without spin–orbit coupling or phonons, as the bare bands' conductivity masses, averaged over each edge's carriers at 300 K", "program": "The DFT code and BoltzTraP2 26.3.1", "known_error": "In our tests against HSE06 with spin–orbit coupling, r²SCAN's mean masses were 8% off for the electrons of 12 semiconductors and 13% off for the holes of nine, which were mostly too light."}, "notes": ["A carrier's mass is the harmonic mean over directions.", "The distance to the next band is the least at one k-point, among the states within 0.1 eV of the edge.", "Spin–orbit coupling on its heavy atoms can change the masses markedly.", "Coordinates of k are in the reciprocal axes of the conventional cell.", "The remaining notes are on the crystal's structure and ground state.", "Without spin–orbit coupling, a narrow gap in r²SCAN+rVV10 of a compound of Sb, Te, Hg or Tl can be too wide as well as too narrow."], "structure": {"cell": {"a": 11.101, "b": 12.896, "c": 15.369, "beta": 109.96}, "sites": [["Sr", "8f", 0.0262, 0.2067, 0.3825], ["Sr", "8f", 0.2056, 0.4613, 0.1311], ["Al", "8f", 0.0616, 0.1551, 0.6455], ["Al", "8f", 0.1752, 0.4088, 0.8338], ["Sb", "4e", 0, 0.4433, 0.25], ["Sb", "4e", 0, 0.9794, 0.25], ["Sb", "8f", 0.119, 0.2881, 0.9587], ["Sb", "8f", 0.138, 0.0269, 0.5377], ["Sb", "8f", 0.2444, 0.292, 0.7155]], "relaxed_in": "r²SCAN+rVV10", "starting_structure": "a calculated one from the Alexandria database"}, "values": {"electron_mass_mₑ": 0.36, "electron_masses_by_direction_mₑ": {"at 22° from the normal to the bc plane": 0.13, "at 7° from [10−1]": 2.2, "along b": 2.5}, "electron_density_of_states_mass_mₑ": 1.2, "effective_density_of_conduction_states_at_300_K_per_cm3": 3.2e+19, "conduction_bottom_at": "near k = (0, 0.35, 0)", "distance_to_the_next_conduction_band_eV": 0.4, "hole_mass_mₑ": 0.61, "hole_masses_by_direction_mₑ": {"along b": 0.39, "along a": 0.45, "normal to the ab plane": 7.1}, "hole_density_of_states_mass_mₑ": 2.3, "effective_density_of_valence_states_at_300_K_per_cm3": 8.6e+19, "valence_top_at": "zone-boundary point k = (0.5, 0.5, 0)", "distance_to_the_next_valence_band_eV": 0.0}, "ground_state": {"method": "r²SCAN+rVV10", "program": "dft", "energy_above_hull_meV_per_atom": 102, "magnetic_order": "none"}, "run_times": {"this_property": ["r²SCAN+rVV10 single point with band energies, 7 runs (32 atoms, 24 k-points): from 14 s (bands at 17 k-points) to 5.0 min (bands at 320 k-points) on 16 vCPUs, summing to 19 min.", "BoltzTraP2, band interpolation and Boltzmann transport (32 atoms, 10 bands, 630 irreducible k-points): 9 s on 4 vCPUs (AMD EPYC).", "Together these used 5.1 vCPU-hours."]}}